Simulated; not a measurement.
{"property": "capture of carriers at a defect's level", "host": "α-quartz SiO₂", "formula": "SiO2", "space_group": "P3_221", "defect": "Mg on a site of Si next to a vacancy of O", "symbol": "Mg_Si–v_O", "level": "(-1/-2)", "series": ["Capture at the levels of Mg_Si–v_O in α-quartz SiO₂", "Capture at the (-1/-2) level of Mg_Si in α-quartz SiO₂, alone and with a neighbouring defect", "Capture at the (-1/-2) level of v_O in α-quartz SiO₂, alone and with a neighbouring defect"], "method": "Every value is calculated by DFT, and not measured, in our plane-wave PAW DFT code. Each is under its method's name: the screened hybrid HSE06; DD-r²SCAN, which is r²SCAN with a share of 1/ε∞ = 0.417 of unscreened exact exchange; the middle-range hybrid HISS; or plain r²SCAN, whose gap is too narrow. The cell has 144 sites, on r²SCAN's lattice, with one mean-value k-point and smooth cutoffs centred on 510 eV (HSE06 and HISS) and 540 eV (DD-r²SCAN and r²SCAN). Each charge's start came from a search of many sites, shapes and spins in r²SCAN and HSE06, on an earlier build. HSE06 relaxed those starts. To find two states that a downhill path joins, one charge's structure is then given the other charge and relaxed. Each method relaxed both states at those spins, and followed each along the line through the minima, with closed shells kept unpolarised. Lower electronic states were searched for at both minima's structures, and not at the other points. The points take a looser SCF tolerance than the default, which moved a test's energy by under 0.2 meV. Where the carrier leaves its orbital on the defect, the difference of the two curves is extended as a straight line. Levels have Kumagai and Oba's correction (Phys. Rev. B 89, 195205), and count from that method's own band edges. The ions beyond the cell are added, as a second vibration that a point charge displaces, to the relaxation energies, Huang–Rhys factors, light, barriers and cross-sections. Cross-sections follow Alkauskas, Yan and Van de Walle (Phys. Rev. B 90, 075202), on each method's anharmonic curves. All take HSE06's electron–phonon coupling with the bands within 26 meV of the edge, uncorrected for the cell's charge, and a point charge's Sommerfeld factor at HSE06's harmonic mean mass. That analysis is by our own code. There is no spin–orbit coupling, dispersion term, vibrational entropy or narrowing of the gap by vibrations.", "lab_check": {"result": "This kind missed most of the marks that were set before it was compared with measurements. Only its levels passed. The figures are HSE06's, mostly for Si, Ge and GaN, and no gate oxide or silicon nitride was checked.", "levels": "Passed in HSE06 and DD-r²SCAN, and missed in the other two. 55 of 57 were found, and missed by 0.13 eV on average (10% of the gap), and by up to 0.67. DD-r²SCAN's missed by 0.13, HISS's by 0.18 and r²SCAN's by 0.28. Differences within a host missed by 0.14 eV, which is 90% of their mean size, though those over 0.2 eV had the right sign in 93% of pairs. The only three in oxides (Ga₂O₃ and ZnO) were all about 0.4 eV too shallow (34 to 71% of their depth). HSE06's gaps of GaN and AlN are 8% too narrow, and the other hybrids' 5 to 16% too wide. Oxides' gaps may be further off.", "relaxation_energies": "Missed. 20 were too large by 0.17 eV on average (53% of the measured mean), as an offset and not a factor, and the other hybrids' were larger still. In GaN about 0.07 eV of that comes from how the measured ones are defined. Changes within a host were good to 28%, and those over 0.1 eV had the right sign in 96% of pairs. Ten phonon energies were 37% too low, largely as they leave out the ions beyond the cell.", "light": "Missed. All 16 energies were too low, by 0.45 eV on average (17%; DD-r²SCAN's missed by 12% and HISS's by 11%) and by up to 1.3 in ZnO, though changes over 0.2 eV within a host all had the right sign. Ten widths in GaN were within 11% on average, but their order was unreliable.", "cross_sections": "Missed badly. 30 of 44 got a value. The 16 that release under three times their relaxation energy were off by a median factor of 10, and by up to 10⁵. The other 14 were off by a median factor of about 6,000, and by up to 10¹⁰ or more, nearly all too low, as were all 7 at attractive centres.", "barriers": "Missed. The cross-sections' own had a value for only 11, which missed by 0.02 eV on average, or as much as their size. Of the 16 classical barriers on the curves, 8 were under 0.1 eV, and the rest were 0.12 to 2.3 eV. So a high barrier or a small cross-section here doesn't show that the real capture is slow."}, "known_error": "A random sample, of 69 levels of 25 defects, was repeated in HSE06 in a cell about twice as large, at one k-point. In gaps over 2 eV the levels moved by 0.3% of the gap on average, the relaxation energies by 1.5% of their mean and the barriers by 5% of theirs. In narrower gaps those were 1.3%, 7% and 27%, the last mostly in a few cases. Cross-sections typically moved under twofold, but at worst by over 10⁵ (in Ge). By the later, fuller set of those repeats, about one in nine distances between the minima, and one in seven Huang–Rhys factors, moved by 10% or more. Searching 26 crossings in all coordinates changed their barriers by about 20% of their mean, and lowered 5 by over 0.1 eV. In a small cell, VASP's HSE06 repeated 172 sums of the two relaxation energies to 0.3% of their mean in the wider gaps, and to 0.5% in the narrower. In one more it ended in another electronic state, and was 55% higher. A barrier that rests on an extended curve is rough. Searching 61 defects again, with three times the random moves, found a lower state at 7 of their 183 stable charges (4%).", "definitions": "Q is the mass-weighted distance along the straight line from the higher charge's minimum (x = 0) to the lower's (x = 1). A charge's relaxation energy is its energy at the other's structure above its own minimum. Its phonon energy is from the cell's curvature along Q about that minimum, and its Huang–Rhys factor counts the phonons in its relaxation. A barrier on the curves is the least classical energy at which the two states meet, with the carrier at its band's edge. Tunnelling or a crossing off the line can make a real activation energy far lower, and a repulsive centre's field adds to it. Marcus's is (released − λ)²/4λ, for the mean relaxation energy λ, where the two are within twofold. A capture is inverted if it releases more than the final charge's relaxation energy. Light's energies are vertical ones, between the level and that band's edge. They're given where they lie in the gap and both charges keep the carrier on the defect, and don't show that it glows. A width is at half height, for a Gaussian. It takes one vibration along the line for all those in the cell, and so is narrower than they would give wherever soft and stiff ones both take part. A cross-section is for direct capture by many phonons alone, into one final structure, and is the coefficient over √(3kT/m), with the density-of-states mass. It leaves out capture through excited or hydrogen-like states, other vibrations, Auger capture and light, so a real one can be far larger. The carrier is taken to be in its band, though many oxides trap holes by themselves. A host's atom between the sites, with an empty site beside it, has sometimes just swung aside by about 1 Å, with its bonds whole. A small v is a vacancy.", "notes_with_values_in_HSE06_unless_they_name_another_method": ["Some of these results are doubtful; see the notes after them."], "band_gap_eV": {"HSE06": 7.82, "DD-r²SCAN": 10.58, "HISS": 8.97, "r²SCAN": 6.61}, "level_above_valence_band_eV": {"HSE06": 5.29, "DD-r²SCAN": 7.25, "HISS": 6.14, "r²SCAN": 4.49}, "distance_between_the_minima_u½Å": {"HSE06": 2.98, "DD-r²SCAN": 3.05, "HISS": 3.06, "r²SCAN": 2.91}, "longest_move_of_an_atom_Å": {"HSE06": 0.36, "DD-r²SCAN": 0.37, "HISS": 0.36, "r²SCAN": 0.36}, "part_of_each_relaxation_energy_from_ions_beyond_the_cell_eV": 0.33, "states": [{"charge": -1, "net_spin_μB": 1, "structure_in_HSE06": "One Mg lies on a 4-fold site of Si, with 3 O at 1.82 to 1.85 Å. A 2-fold site of O is empty, 1.84 Å from the Mg.", "relaxation_energy_eV": {"HSE06": 1.66, "DD-r²SCAN": 1.79, "HISS": 1.78, "r²SCAN": 1.57}, "phonon_energy_meV": {"HSE06": 33, "DD-r²SCAN": 33, "HISS": 33, "r²SCAN": 33}, "Huang_Rhys_factor": {"HSE06": 43.0, "DD-r²SCAN": 46.0, "HISS": 46.0, "r²SCAN": 40.0}}, {"charge": -2, "net_spin_μB": 0, "structure_in_HSE06": "One Mg lies on a 4-fold site of Si, with 3 O at 1.88 to 1.90 Å. A 2-fold site of O is empty, 1.48 Å from the Mg.", "relaxation_energy_eV": {"HSE06": 1.9, "DD-r²SCAN": 2.0, "HISS": 2.0, "r²SCAN": 1.82}, "phonon_energy_meV": {"HSE06": 44, "DD-r²SCAN": 44, "HISS": 44, "r²SCAN": 44}, "Huang_Rhys_factor": {"HSE06": 38.0, "DD-r²SCAN": 40.0, "HISS": 40.0, "r²SCAN": 36.0}}], "electron_capture": {"reaction": "Mg_Si–v_O(-1) + e⁻ → Mg_Si–v_O(-2)", "centre": "repulsive", "energy_released_eV": {"HSE06": 2.53, "DD-r²SCAN": 3.33, "HISS": 2.83, "r²SCAN": 2.12}, "barrier_on_the_curves_eV": {"HSE06": 0.05, "HISS": 0.09, "r²SCAN": 0.01}, "Marcus's_barrier_eV": {"HSE06": 0.08, "DD-r²SCAN": 0.27, "HISS": 0.12, "r²SCAN": 0.03}, "emitted_light_eV": {"HSE06": 0.63, "DD-r²SCAN": 1.33, "HISS": 0.83, "r²SCAN": 0.3}, "its_width_at_0_K_eV": {"DD-r²SCAN": 0.74}, "absorbed_light_that_frees_the_carrier_eV": {"HSE06": 4.19, "DD-r²SCAN": 5.12, "HISS": 4.61, "r²SCAN": 3.68}, "doubts_on_the_cross_section": "With the coupling at Mg_Si–v_O(-1) instead, HSE06 gives 5.8e-20 cm². A point charge overstates the repulsion of so heavy or weakly screened a carrier.", "direct_multiphonon_cross_section_at_300_K_cm²": {"HSE06": 6.7e-19, "DD-r²SCAN": 1.2e-20, "HISS": 3.1e-19, "r²SCAN": 1.8e-18}, "its_range_among_the_hybrids_in_decades": 1.7, "in_HSE06": {"coupling_eV_per_u½Å": 0.08, "coupling_taken_at": "Mg_Si–v_O(-2)", "Sommerfeld_factor_at_300_K": 3.5e-05, "coefficient_at_300_K_cm³_per_s": 1.1e-11, "cross_section_cm²": {"150 K": 2.2e-20, "450 K": 3.6e-18}, "its_activation_energy_near_300_K_eV": 0.12}}, "hole_capture": {"reaction": "Mg_Si–v_O(-2) + h⁺ → Mg_Si–v_O(-1)", "centre": "attractive", "energy_released_eV": {"HSE06": 5.29, "DD-r²SCAN": 7.25, "HISS": 6.14, "r²SCAN": 4.49}, "barrier_rests_on_an_extended_curve_in": "HSE06, DD-r²SCAN and HISS", "barrier_on_the_curves_eV": {"HSE06": "over 2.5", "DD-r²SCAN": "over 2.5", "HISS": "over 2.5", "r²SCAN": "not found, as too few points count"}, "Marcus's_barrier_eV": {"HSE06": 1.73, "DD-r²SCAN": "over 2.5", "HISS": 2.4, "r²SCAN": 1.16}, "emitted_light_eV": {"HSE06": 3.63, "DD-r²SCAN": 5.46, "HISS": 4.37, "r²SCAN": 2.92}, "its_width_at_0_K_eV": {"HSE06": 0.68, "DD-r²SCAN": 0.72, "HISS": 0.71, "r²SCAN": 0.66}, "absorbed_light_that_frees_the_carrier_eV": {"HSE06": 7.19, "DD-r²SCAN": 9.25, "HISS": 8.15, "r²SCAN": 6.31}, "doubts_on_the_cross_section": "In HSE06 the capture releases over three times its relaxation energy, where one vibration gives far too little, and other routes usually take over. An attractive centre often captures much faster through its hydrogen-like states.", "direct_multiphonon_cross_section_at_300_K_cm²": {"HSE06": "under 1e-24", "DD-r²SCAN": "under 1e-24", "HISS": "under 1e-24"}, "in_HSE06": {"coupling_eV_per_u½Å": 0.0062, "coupling_taken_at": "Mg_Si–v_O(-1)", "Sommerfeld_factor_at_300_K": 130.0}}, "agreement_between_methods": {"the_level_lies": {"in the gap's upper half": "HSE06, DD-r²SCAN, HISS and r²SCAN"}, "the_lower_barrier_on_the_curves_is": {"the electron's": "HSE06, DD-r²SCAN and HISS"}, "the_electron's_capture_is": {"inverted": "HSE06, DD-r²SCAN, HISS and r²SCAN"}, "the_hole's_capture_is": {"inverted": "HSE06, DD-r²SCAN, HISS and r²SCAN"}, "range_of_λ_among_the_hybrids_as_percent_of_its_mean": 6}, "atoms_in_HSE06": {"orbital_that_takes_the_carrier": "By Löwdin's projections at x = 0.5 and one k-point, which can make like atoms differ, it has 64% on Si1 (mostly p), 8% on Mg1 (mostly s) and 7% on O5 (mostly p), and 1% on the half of the atoms that is furthest from the defect.", "bonds_and_near_distances_that_change_most_Å_from_-1_to_-2": ["Mg1–Si1 3.227 → 2.669", "O5–Si1 1.615 → 1.697", "O6–Si1 1.610 → 1.684", "O4–Si1 1.618 → 1.687", "O1–Mg1 1.822 → 1.881", "O2–Mg1 1.839 → 1.892", "O3–Mg1 1.847 → 1.898"], "shortest_distances_between_a_vacancy's_neighbours_Å": ["Mg–Si 3.23 → 2.67 (3.06 in the perfect crystal)"], "columns": "atom | place at x = 0, in Å from the defect's middle | move to x = 1, in Å | moments at x = 0 and 1, in μB | Bader charges likewise", "nearest_atoms": ["Mg1 | 0.02 0.66 0.64 | 0.02 -0.27 -0.24 | 0.10 0.00 | 1.74 1.72", "Si1 | 0.93 -1.79 -1.25 | -0.13 0.17 0.07 | 0.61 0.00 | 2.53 1.79", "O1 | -0.63 2.08 -0.30 | -0.04 -0.06 0.09 | 0.01 0.00 | -1.67 -1.67", "O2 | 1.83 0.61 0.97 | -0.06 0.20 0.09 | 0.02 0.00 | -1.66 -1.66", "O3 | -1.09 -0.23 1.82 | 0.04 0.01 0.01 | 0.01 0.00 | -1.66 -1.66", "O4 | -0.01 -2.94 -1.89 | -0.02 0.01 0.04 | 0.05 0.00 | -1.68 -1.69", "O5 | 1.84 -1.16 -2.42 | -0.03 -0.07 -0.06 | 0.08 0.00 | -1.67 -1.69", "O6 | 1.88 -2.44 -0.11 | 0.03 0.01 -0.08 | 0.06 0.00 | -1.68 -1.69"]}, "curves_in_HSE06": {"columns": "x | Q in u½Å | the cell's energy in eV above its own minimum, of Mg_Si–v_O(-1) | of Mg_Si–v_O(-2). Brackets mark a point that the curve leaves out, as one charge's electrons are changing their state there or before it, and a dash one that wasn't obtained.", "points": ["-1.55 | -4.61 | 2.589 | (6.504)", "-1.13 | -3.37 | 1.399 | (5.149)", "-0.74 | -2.19 | 0.595 | 3.840", "-0.34 | -1.02 | 0.130 | 2.569", "0.00 | 0.00 | 0.000 | 1.569", "0.25 | 0.74 | 0.074 | 0.946", "0.50 | 1.49 | 0.306 | 0.451", "0.75 | 2.23 | 0.716 | 0.121", "1.00 | 2.98 | 1.323 | 0.000", "1.27 | 3.79 | 2.226 | 0.168", "1.51 | 4.49 | 3.190 | 0.625", "1.74 | 5.19 | (4.276) | 1.428", "1.97 | 5.88 | – | 2.635"]}, "host_crystal": {"primitive_cell_Å": ["4.9192 0.0000 0.0000", "-2.4596 4.2602 0.0000", "0.0000 0.0000 5.4160"], "supercell_matrix": [[-2, 1, 0], [-2, -3, 0], [2, 1, 2]], "nearest_image_Å": 13, "means_over_directions_in_r²SCAN": {"optical_permittivity": 2.4, "static_permittivity": 4.5, "mean_longitudinal_optical_phonon_meV": 124}, "masses_of_one_band_and_valley_in_HSE06": {"electron": {"density_of_states": 0.49, "harmonic_mean": 0.49}, "hole": {"density_of_states": 4.2, "harmonic_mean": 3.0}}}, "notes_on_the_results": {"notes_with_values_in_HSE06_unless_they_name_another_method": ["This Mg_Si–v_O(-2) lies 0.02 eV above the lowest that was found at that charge. The level between the two charges' lowest states is at 5.26 eV from the valence band's edge.", "A level that involves a strongly relaxed state can depend on the cell. "]}, "run_times": ["HSE06 relaxation and search for lower electronic states in our DFT code, 3 runs (143 atoms): 16 to 26 s each on one H100.", "HSE06 in our DFT code: both charges' relaxations, the points of both curves, and the searches for lower electronic states (143 atoms): 112 s on one H100.", "HSE06 relaxation of the perfect supercell, and band edges in the primitive cell, in our DFT code (144 atoms): 15 s on one H200.", "HSE06 electron–phonon couplings with the band edges in our DFT code (143 atoms): 111 s on one H100.", "DD-r²SCAN in our DFT code: both charges' relaxations, the points of both curves, and the searches for lower electronic states (143 atoms): 217 s on one H100.", "DD-r²SCAN relaxation of the perfect supercell, and band edges in the primitive cell, in our DFT code (144 atoms): 14 s on one H200.", "HISS in our DFT code: both charges' relaxations, the points of both curves, and the searches for lower electronic states (143 atoms): 162 s on one H100.", "HISS relaxation of the perfect supercell, and band edges in the primitive cell, in our DFT code (144 atoms): 24 s on one H200.", "r²SCAN in our DFT code: both charges' relaxations, the points of both curves, and the searches for lower electronic states (143 atoms): 516 s on 32 vCPUs (AMD EPYC 9755).", "r²SCAN relaxation of the perfect supercell, and band edges in the primitive cell, in our DFT code (144 atoms): 10 s on 32 vCPUs (AMD EPYC)."]}